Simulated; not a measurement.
{"capacitor": "A film of wurtzite Al₀.₆₇Sc₀.₃₃N (0001), 8 cation planes thick, at the polar bulk's lattice, between Al-ended RuAl(001) electrodes", "model": "It's a periodic stack at 0 K, which starts as one domain with abrupt, coherent interfaces, though the search may move their outermost anions. One slab of the electrode joins the film's top to the next image's bottom, which shorts the capacitor. The cell's area is 82.9 Å², each plane has 9 of the film's cations, and the electrodes are strained onto it. The alloy is one ordered arrangement, with the same composition in every layer, and its rarer cations in zigzag chains of neighbours across the film, so its gap can differ from a random alloy's. Unless a change is named, the film starts stoichiometric, in whole bilayers. Polarisation is counted from the flat, layered form's, so it points to the metal-polar face.", "method": "Plane-wave PAW DFT in VASP 6.6.1 at 520 eV, with 3 irreducible k-points, Gaussian smearing of 0.15 eV and no spin. For each face the learned potential PET-MAD proposed structures, from a basin-hopping search of the registry and the outermost atoms' places, at one orientation of the electrode. Where it found several low ones, they were ranked by three DFT steps each, in a film of 6 cation planes whose middle was held as in the bulk. The whole stack's atoms and its third cell vector were then relaxed in r²SCAN+rVV10, with PET-MAD proposing the steps. Every other method is a single point on that structure. A barrier is the distance from the Fermi level to the film's band edge, extrapolated to its outermost cations along the straight line of the electrostatic potential at its middle's atoms, whose slope is the field. In a polar (001) fluorite that line is fitted with a tail from each face, which falls to 31% a plane, so its field is the one that the middle would have without the faces' distortions. r²SCAN+rVV10's edges are those of a crystal that repeats the film's middle, on a Γ-centred mesh and without spin–orbit coupling. Each other method's edges are those, moved by its difference from r²SCAN+rVV10 in the bulk. r²SCAN+rVV10, PBEsol, LDA and RPBE, whose gaps are too small, are each self-consistent in the whole stack, as is TASK, whose gap is wider. The values with HSE06's edges keep r²SCAN+rVV10's potential and Fermi level in the stack. The polarisation is the Berry phase of the crystal that repeats the middle, and the displacement field adds the electrons' response to the film's field, by PBEsol's optical permittivity. A layer's offset is null where it lacks a fifth or more of the bulk's anions. A contact is a pair within 1.2 times the sum of its covalent radii, and isn't a bond where anions lie between two metals.", "known_errors": "These ideal interfaces miss our marks against measured ones, which are rough, oxidised and full of defects. Our 52 barriers with HSE06's edges are a mean of 0.6 eV (28%) off, counting three that we couldn't calculate as wholly wrong, and their changes between electrodes 0.47 eV (94%), with 71% of signs right. In GaN the Fermi level always came out too near the valence band, by up to 1.2 eV. In our own tests, HSE06 in the whole stack differed from its edges alone by a mean of 0.15 eV, and by up to 0.7 (25%). An electrode twice as thick moved two stacks' barriers by up to 0.07 eV (3%), and Quantum ESPRESSO matched VASP's PBEsol barriers to a mean of 0.01 eV (under 1%). The barriers' changes on switching also miss our mark. Eight are a mean of 0.7 eV (130%) from measured ones, which is worse than guessing no change. SrRuO₃'s screening length on BaTiO₃ is 2.1 and 3.4 times two measured ones. An electrode twice as thick moved two stacks' changes by 0.05 eV (14 and 10%). Faces of nearly the same energy can have very different barriers, and the search can miss a lower one. Between HfO₂, Hf₀.₅Zr₀.₅O₂ and ZrO₂ on one electrode, beyond the usual shift between those films, 30% of the barriers differed by over 0.25 eV (14% of their mean), and the worst by 2.5 eV, which can reverse the change on switching. So such a difference may come from the face that was found, and not from the film or electrode.", "numerical_checks": "The relaxation took 6 DFT points, and left a largest force of 0.023 eV/Å. A single point with spin ended with moments of up to 0.22 µB, on Ru, and an energy 0.015 eV a cell lower. A finer k-mesh moves PBEsol's barriers by up to 0.005 eV (0.2% of its gap), and the voltage across the film from 0.066 to 0.064 V (by 4%). Spin moves r²SCAN+rVV10's barriers by up to 0.004 eV (0.1% of its gap), and the voltage across the film from 0.040 to 0.045 V (by 11%).", "doubts": ["The electrode is strained by up to 5.5%."], "the_film's_bulk": {"lattice": "stress-free", "atoms_in_its_cell": 12, "that_cell's_r²SCAN+rVV10_edges_A": [5.636, 5.657, 4.96], "angles_deg": [90.0, 90.0, 119.9], "gaps_eV": {"r²SCAN+rVV10": 3.28, "PBEsol": 2.8, "LDA": 2.75, "RPBE": 2.94, "TASK": 3.93, "HSE06": 4.2}, "the_polar_phase's_r²SCAN+rVV10_polarisation_across_the_film_uC_per_cm2": 106.3, "its_PBEsol_optical_permittivity": 5.7}, "the_electrodes": {"crystal": "CsCl-type RuAl", "face": "Al-ended RuAl(001)", "r²SCAN+rVV10_bulk_a_b_c_A": [2.981, 2.981, 2.981], "principal_strains_to_fit_the_film_percent": [-1.3, -5.5], "atomic_planes": 7, "atoms_in_its_first_plane": {"Al": 10}}, "on_switching": {"about": "The downward state is the upward one inverted. Each polarity has its own lowest interfaces, so these include any change in their bonding or registry, which a real electrode may not follow. The effective screening length is ε₀ times the barrier's change over the displacement field's, and is negative where that bonding outweighs the imperfect screening.", "either_electrode": {"electron_barrier_with_the_polarisation_pointing_away_less_towards_it_eV": {"r²SCAN+rVV10": -0.04, "PBEsol": -0.07, "LDA": -0.08, "RPBE": -0.05, "TASK": -0.05, "the_methods_agree_in_sign": "too close to tell", "PBEsol_on_a_finer_k-mesh": -0.06, "r²SCAN+rVV10_with_spin": -0.04}, "r²SCAN+rVV10_effective_screening_length_A": -0.002}}, "polarised_upwards": {"outcome": "It stays polar, with 100% of the bulk's polarisation across its middle.", "between_the_outermost_cation_planes_A": 17.39, "barriers_at_the_bottom_and_top_eV": {"HSE06's edges on r²SCAN+rVV10's line-up": {"for_electrons": [1.11, 1.15], "for_holes": [3.1, 3.06]}, "r²SCAN+rVV10": {"for_electrons": [0.78, 0.82], "for_holes": [2.53, 2.49]}, "PBEsol": {"for_electrons": [0.54, 0.61], "for_holes": [2.27, 2.21]}, "LDA": {"for_electrons": [0.48, 0.56], "for_holes": [2.28, 2.21]}, "RPBE": {"for_electrons": [0.66, 0.71], "for_holes": [2.3, 2.25]}, "TASK": {"for_electrons": [1.07, 1.12], "for_holes": [2.88, 2.83]}, "PBEsol_on_a_finer_k-mesh": {"for_electrons": [0.55, 0.61], "for_holes": [2.27, 2.2]}, "r²SCAN+rVV10_with_spin": {"for_electrons": [0.78, 0.82], "for_holes": [2.53, 2.48]}}, "upward_field_in_the_film_MV_per_cm": {"r²SCAN+rVV10": 0.2, "PBEsol": 0.4, "LDA": 0.5, "RPBE": 0.3, "TASK": 0.3}, "r²SCAN+rVV10_in_the_middle": {"upward_polarisation_of_its_structure_at_no_field_uC_per_cm2": 106.6, "upward_displacement_field_uC_per_cm2": 106.7, "strain_across_the_film_percent": 0.1}, "r²SCAN+rVV10_cation_planes_from_the_bottom": {"height_A": [0.0, 2.48, 4.96, 7.45, 9.93, 12.41, 14.88, 17.39], "cations'_offset_above_their_layer's_anions_A": [0.52, 0.51, 0.5, 0.51, 0.51, 0.5, 0.49, 0.53], "that_offset_in_the_bulk_A": [0.5, 0.5, 0.5, 0.5, 0.5, 0.5, 0.5, 0.5], "states_at_the_Fermi_level_per_eV_and_cation": [0.017, 0.0022, 0.00033, 0.00014, 0.00058, 0.003, 0.018, 0.09], "cations'_mean_Bader_charge_e": [2.21, 2.22, 2.23, 2.23, 2.23, 2.22, 2.22, 1.95]}, "r²SCAN+rVV10_interfaces": {"bottom": {"outermost_cations_to_the_electrode's_first_plane_A": 2.49, "that_plane's_buckling_A": 0.58, "outermost_non-metals'_heights_beyond_those_cations_A": {"N": [0.36, 0.37, 0.47, 0.54, 0.54, 0.57, 0.57, 0.64, 0.66]}, "contacts_from_the_film_to_the_electrode": [{"pair": "N–Al", "per_nm2": 10.9, "shortest_and_mean_A": [1.89, 1.98]}, {"pair": "Al–Al", "per_nm2": 4.8, "shortest_and_mean_A": [2.84, 2.85]}, {"pair": "Sc–Al", "per_nm2": 9.6, "shortest_and_mean_A": [2.9, 3.05]}], "Bader_charge_of_the_electrode's_nearer_half_e_per_nm2": 5.79, "outermost_non-metals'_mean_Bader_charges_e": {"N": -2.28}, "search": "Of 192 structures relaxed on PET-MAD, no other was distinct and low enough to try in DFT."}, "top": {"outermost_cations_to_the_electrode's_first_plane_A": 2.48, "that_plane's_buckling_A": 0.17, "outermost_non-metals'_heights_beyond_those_cations_A": {"N": [-0.62, -0.62, -0.62, -0.61, -0.54, -0.5, -0.5, -0.46, -0.34]}, "contacts_from_the_film_to_the_electrode": [{"pair": "Al–Al", "per_nm2": 4.8, "shortest_and_mean_A": [2.75, 2.82]}, {"pair": "Sc–Al", "per_nm2": 12.1, "shortest_and_mean_A": [2.96, 3.18]}, {"pair": "Sc–Ru", "per_nm2": 1.2, "shortest_and_mean_A": [3.73, 3.73]}], "Bader_charge_of_the_electrode's_nearer_half_e_per_nm2": -1.76, "outermost_non-metals'_mean_Bader_charges_e": {"N": -2.24}, "search": "PET-MAD relaxed 192 structures, and DFT tried 4. In J/m² over the chosen one they had 0.01, 0.01, 0.00, 0.01 in r²SCAN+rVV10, roughly, and -0.06, -0.03, 0.00, 0.01 on PET-MAD."}}, "r²SCAN+rVV10_structure": {"formula": "Sc24N72Al88Ru30", "cell_A": [[5.636, 0.0, 0.0], [-2.818, 14.715, 0.0], [-1.337, -1.932, 31.497]], "only_these_atoms_are_printed": "those from 0.7 Å inside the outermost cations' planes to 3.7 Å outside", "atoms_x_y_z_A": "Al 1.72 4.87 -2.94; Al 1.70 2.21 -2.51; Al 1.69 7.56 -2.50; Al 4.61 4.89 -2.47; Al -1.11 7.89 -2.45; Al 4.52 1.89 -2.45; Al -1.05 10.98 -2.43; Al 1.77 13.56 -2.43; Al -1.02 13.97 -2.36; Al 1.80 10.56 -2.35; N 1.71 2.97 -0.66; N 1.70 6.85 -0.64; N -1.12 7.99 -0.57; N 4.52 1.82 -0.57; N -0.96 11.47 -0.54; N 1.86 13.06 -0.54; N -0.86 4.90 -0.47; N -0.81 14.55 -0.37; N 2.01 9.98 -0.36; Sc 2.68 4.91 -0.14; Sc -0.04 9.71 -0.02; Sc 5.60 0.10 -0.01; Al -0.05 3.23 -0.01; Al -0.05 6.58 -0.01; Al 2.78 1.58 0.03; Al 2.78 8.23 0.03; Al 0.08 12.95 0.07; Al 2.90 11.59 0.07; N 2.61 4.91 16.77; N -0.19 9.79 16.77; N 0.09 12.92 16.77; N 2.91 1.79 16.78; N 2.83 8.06 16.85; N 0.01 6.65 16.89; N 2.89 11.61 16.89; N 0.07 3.10 16.92; N 2.64 14.71 17.04; Sc -0.88 14.71 17.13; Al 1.92 3.28 17.33; Al -0.90 11.43 17.34; Al 1.85 6.53 17.38; Al -0.98 8.20 17.39; Sc 1.80 9.84 17.44; Sc 4.59 4.88 17.46; Al 1.82 13.06 17.49; Al 4.63 1.64 17.51; Al 0.32 11.67 19.80; Al 3.14 3.05 19.80; Al -2.38 14.71 19.82; Al 3.15 0.00 19.83; Al 0.47 3.04 19.85; Al 3.31 11.67 19.86; Al 3.15 6.02 19.90; Al 0.33 8.78 19.92; Al 3.31 8.82 19.94; Al 0.47 6.00 19.96; Ru 4.62 1.52 21.07; Ru 1.81 13.21 21.07"}}, "run_times": ["r²SCAN+rVV10 relaxation of the film's bulk crystal in VASP (12 atoms): 1,844 s on 32 vCPUs (AMD EPYC).", "r²SCAN+rVV10, PBEsol, LDA, RPBE, TASK band edges of the film's bulk crystal in VASP (12 atoms): 82 s on 32 vCPUs (Intel Xeon).", "HSE06 band edges of the film's bulk crystal in VASP (12 atoms): 927 s on 32 vCPUs (AMD EPYC).", "r²SCAN+rVV10 Berry phases and PBEsol optical permittivity of the film's bulk crystal in VASP (12 atoms): 672 s on 32 vCPUs (AMD EPYC).", "r²SCAN+rVV10 relaxation of an electrode's bulk crystal in VASP (2 atoms): 301 s on 16 vCPUs (AMD EPYC).", "search for an interface's structure with the learned potential PET-MAD, 2 runs (142 atoms): 757 to 975 s each on 32 vCPUs (AMD EPYC).", "first relaxation of a capacitor with the learned potential PET-MAD, 5 runs (178 to 214 atoms): 20 to 95 s each on 8 vCPUs (AMD EPYC).", "r²SCAN+rVV10 relaxation of a capacitor in VASP, with steps from PET-MAD, 5 runs (178 to 214 atoms): 2,172 to 8,850 s each on 32 vCPUs (AMD EPYC, Intel Xeon).", "r²SCAN+rVV10 single point of a capacitor in VASP, with Bader charges by critic2 (214 atoms): 2,670 s on 32 vCPUs (AMD EPYC).", "PBEsol, LDA, RPBE single points of a capacitor in VASP (214 atoms): 2,187 s on 32 vCPUs (AMD EPYC).", "PBEsol single point of a capacitor in VASP (214 atoms): 1,528 s on 32 vCPUs (Intel Xeon).", "r²SCAN+rVV10 single point of a capacitor with spin in VASP (214 atoms): 5,811 s on 32 vCPUs (AMD EPYC).", "TASK single point of a capacitor in VASP (214 atoms): 2,317 s on 32 vCPUs (AMD EPYC).", "r²SCAN+rVV10 band edges and Berry phase of a crystal that repeats the film's middle in VASP (12 atoms): 101 s on 32 vCPUs (AMD EPYC)."]}